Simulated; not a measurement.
{"formula": "CaPdAl", "space_group": "Pnma", "property": "Bader charges", "method": {"name": "r²SCAN, with Bader's analysis of the density", "program": "our DFT code", "known_error": "In our tests on over 100 crystals, our DFT code's and VASP's mean charges of an element differed by 0.01 e in the median, and by about 0.3 e at most, in perchlorates, where our DFT code's match a calculation with all the electrons."}, "notes": ["A Bader charge is not an oxidation state: in a salt it's usually smaller, and in an alloy it also counts how the atoms share the space.", "Our own script averages the atoms' charges, and gives any maximum of the density on a bond between two like atoms of a non-metal or metalloid to those atoms.", "Electrons between the atoms, as in an electride, count as an atom's unless the density has a maximum there."], "values": {"mean_charges_e": {"Ca": 1.35, "Pd": -2.28, "Al": 0.93}, "mean_basin_volumes_Å3": {"Ca": 13.8, "Pd": 32.6, "Al": 14.5}}, "structure": {"cell": {"a": 7.139, "b": 4.269, "c": 7.985}, "sites": [["Ca", "4c", 0.03, 0.25, 0.1751], ["Pd", "4c", 0.283, 0.25, 0.8758], ["Al", "4c", 0.1359, 0.25, 0.5591]], "relaxed_in": "r²SCAN", "starting_structure": "a calculated one from the Alexandria database"}, "ground_state": {"method": "r²SCAN", "program": "our DFT code", "energy_above_hull_meV_per_atom": 0, "magnetic_order": "none"}, "run_times": {"this_property": ["Our DFT code, r²SCAN single point with Bader charges (12 atoms, 400 k-points): 18 s on 16 vCPUs (AMD EPYC)."]}}